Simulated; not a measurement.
{"formula": "CaCoSi2", "space_group": "Cmcm", "property": "Bader charges", "method": {"name": "r²SCAN, with Bader's analysis of the density", "program": "our DFT code", "known_error": "In our tests on over 100 crystals, our DFT code's and VASP's mean charges of an element differed by 0.01 e in the median, and by about 0.3 e at most, in perchlorates, where our DFT code's match a calculation with all the electrons."}, "notes": ["A Bader charge is not an oxidation state: in a salt it's usually smaller, and in an alloy it also counts how the atoms share the space.", "Our own script averages the atoms' charges, and gives any maximum of the density on a bond between two like atoms of a non-metal or metalloid to those atoms.", "Electrons between the atoms, as in an electride, count as an atom's unless the density has a maximum there.", "The remaining notes are on the crystal's structure and ground state.", "r²SCAN puts the magnetic metals Cr, Fe and Co too low in energy beside many of their compounds, so one that has been made can seem unstable, most of all where that element is among its competing phases."], "caution": "The crystal's structure or ground state is in some doubt; see the notes after the results.", "values": {"mean_charges_e": {"Ca": 1.35, "Co": -1.01, "Si": -0.17}, "mean_basin_volumes_Å3": {"Ca": 13.4, "Co": 15.2, "Si": 18.5}}, "structure": {"cell": {"a": 3.788, "b": 10.711, "c": 6.468}, "sites": [["Ca", "4c", 0, 0.0539, 0.25], ["Co", "4c", 0, 0.7839, 0.25], ["Si", "8f", 0, 0.3244, 0.0582]], "relaxed_in": "r²SCAN", "starting_structure": "a guess, made by putting other elements into a known structure and scaling its cell"}, "ground_state": {"method": "r²SCAN", "program": "our DFT code", "energy_above_hull_meV_per_atom": 28, "magnetic_order": "none"}, "notes_on_the_results": {"notes": ["The remaining notes are on the crystal's structure and ground state.", "The crystal's relaxation moved far from the starting structure.", "Another structure of this formula, one from Alexandria in space group P2_1/m, lies 11 meV per atom below the crystal."]}, "run_times": {"this_property": ["Our DFT code, r²SCAN single point with Bader charges (8 atoms, 750 k-points): 35 s on 4 vCPUs (Intel Xeon)."]}}